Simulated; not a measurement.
{"material": "amorphous Hf₀.₉Sr₀.₁O₁.₉ on monolayer MoS₂", "family": "amorphous insulators on monolayer channels", "design": {"channel": "MoS2", "host": "Hf", "guest": "Sr", "share": 0.1, "nitrogen": 0}, "what": "band alignment of amorphous Hf₀.₉Sr₀.₁O₁.₉ and monolayer MoS₂, as the mean of 15 stacks", "method": "A stack is periodic, with one perfect trigonal prismatic sheet of 12 formula units between the two faces of a film of the insulator. The film was melted and quenched alone by the learned potential PET-MAD, with every mass set to 25 u, and four hydrogens on each face, which extra anions balance (two H₂O in an oxide). Restraints kept it within 21 Å, the anions apart, and each hydrogen on an anion near its face. That potential, with D3's dispersion, laid the sheet on the film and set the stack's height. Then r²SCAN+rVV10 relaxed its atoms for up to about eight steps at Γ, and r²SCAN at one other k-point lined up the sheet and the film's middle by the potentials at their atoms. The insulator's edges are medians over 6 cells of the glass alone, which PET-MAD quenched and r²SCAN relaxed. They are from PBE0 with 1/ε∞ of exact exchange, in one snapshot of PET-MAD's zero-point and 300 K vibrations. The sheet is cut from the 2H crystal, as r²SCAN+rVV10 relaxes that. Its edges are the free sheet's in HSE06, each moved as spin–orbit coupling moves r²SCAN's. The code is our DFT code, but for the crystal, the spin–orbit shifts and the glass's ε∞, which are VASP's. The optical permittivity is from r²SCAN in VASP.", "check_against_measurements": {"summary": "This method failed its check, against 20 barriers for holes by photoemission on MoS₂ and WS₂ of one or more layers. A change of insulator was 1.31 eV off (root mean square), where 0.5 was allowed and predicting no change gives 1.28. The values were 1.0 eV off, and the worst, one each of TiO₂ and ZnO, 2.5 eV. Three changes of channel on silica were 0.95 eV off, against 0.57. Six conduction edges by internal photoemission were from 0.4 eV too low to 1.4 eV too high. These figures are from before hydrogen was tethered to the anions in the melt. The channel's gap, which the barrier for electrons subtracts, is unchecked, as are the density, the permittivity and the bonds.", "properties": {}}, "caveats": ["The barriers rest on the dipoles of the film's faces, which the potential and the assumed amount of hydrogen set, and the standard errors leave that out. The potential feels no long-range field, and nothing keeps a film unpolarised. So a stack's barriers are for the film's middle, between faces whose own can differ by 2 eV. An insulator that is grown on a sheet may meet it quite differently, and its screening of the sheet's gap isn't included.", "A stack has a gap if r²SCAN gives it over 0.3 eV at its one k-point. The others are averaged in, and the mean is unsound if they are the majority.", "By our own rule, a cell is partly crystallised if its cations' strongest Bragg peak is over half a perfect crystal's. Glassy ones have 0.15 to 0.4 of it, and some lie between.", "The hybrid's gaps of these glasses can miss those of real films by about 2 eV either way. Silica's is 9.9 eV against a measured 8.9 (Afanas'ev and Stesmans, 2000).", "The quick quench leaves defects in some films, such as molecules of water, or silicon with under four anions."], "against_photoemission": "This very pair wasn't compared. In the check's HfO₂ on multilayer MoS₂, the barrier for holes is 0.19 eV above the median of 2 series of measurements (whose values span 0.2 eV). This design may miss by another amount.", "percent_of_stacks_with_a_gap": 100.0, "channel_gap_ev": 2.088, "values": {"electron_barrier_ev": 2.773, "hole_barrier_ev": 1.268, "insulator_gap_ev": 6.129, "density_g_cm3": 8.561, "optical_permittivity": 3.993}, "standard_errors_of_sampling": {"electron_barrier_ev": 0.1, "hole_barrier_ev": 0.107, "insulator_gap_ev": 0.084, "density_g_cm3": 0.088, "optical_permittivity": 0.053}, "standard_deviation_between_stacks_ev": 0.334, "with_the_glass_edges_from": {"r2scan": {"electron_barrier_ev": 2.172, "hole_barrier_ev": 0.341}, "hse06": {"electron_barrier_ev": 2.533, "hole_barrier_ev": 1.04}, "dielectric_dependent_pbe0_at_rest": {"electron_barrier_ev": 2.892, "hole_barrier_ev": 1.401}}, "partly_crystallised_but_counted_with_the_rest": {"stacks": "1 of 15", "cells_of_the_glass": "0 of 6"}, "estimate_for_four_sheets": {"how": "No such stack was calculated. Four free sheets' edges are placed by the potentials at their outermost sheet's atoms, in the monolayer's line-up. They are from a 6×6 k-mesh, which can widen the gap by about 0.1 eV.", "electron_barrier_ev": 2.781, "hole_barrier_ev": 1.808, "channel_gap_ev": 1.541}, "definitions": "The barrier for holes is the channel's valence edge less the insulator's, and that for electrons is the insulator's conduction edge less the channel's. By our own rule, the glass's valence edge passes over one filled level for every 20 anions, which in oxides usually puts it 0.2 to 0.7 eV under the highest, and with nitrogen can put it further. Its conduction edge passes over up to as many empty levels that are spread over fewer than ten atoms.", "run_times": ["r²SCAN and HSE06 on the channel in our DFT code, 2 runs (3 to 12 atoms): 8 to 30 s each on 16 vCPUs (AMD EPYC, Intel Xeon).", "melt, quench and vibrations of the glass with PET-MAD, 6 runs (99 atoms): 795 to 2,281 s each on 4 vCPUs (AMD EPYC, Intel Xeon).", "r²SCAN relaxation of the glass in our DFT code, 6 runs (99 atoms): 167 to 501 s each on 16 vCPUs (AMD EPYC, Intel Xeon).", "levels of the glass in our DFT code, once with HSE06 and twice with dielectric-dependent PBE0, 6 runs (99 atoms): 521 to 1,054 s each on 16 vCPUs (AMD EPYC).", "melt and quench of the film with PET-MAD, 16 runs (122 atoms): 1,901 to 2,333 s each on 4 vCPUs (AMD EPYC).", "relaxation of the sheet on the film with PET-MAD and D3, 16 runs (158 atoms): 383 to 559 s each on 4 vCPUs (AMD EPYC).", "r²SCAN+rVV10 relaxation of the stack in our DFT code, 15 runs (158 atoms): 84 to 326 s each on 16 vCPUs (AMD EPYC, Intel Xeon).", "r²SCAN+rVV10 relaxation of the stack in our DFT code, with no result as it stopped with an error, 2 runs: 316 to 386 s each on 16 vCPUs (AMD EPYC, Intel Xeon)."]}